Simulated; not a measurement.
{"formula": "V2O3(OH)", "space_group": "Pm", "property": "relaxed structure and formation energy", "method": {"name": "r²SCAN+U (U = 1 eV on V)", "program": "dft", "known_error": "On oxides and halides with a U in our tests, it missed measured formation enthalpies by 0.03 eV per atom and volumes by 1% on average. Its competing phases and elements may have used any of our builds. Put on one zero, their energies agreed within 0.13 meV per atom in nine of ten, but about one magnetic run in fifty ended in another state."}, "notes": ["A learned potential took the relaxation's first steps, and DFT finished it. No distortion of lower symmetry was looked for, except any that an order of spins or orbitals brings, so the crystal may be unstable against one.", "The hull is built from a list of measured and predicted phases of these elements, in the same method. Most of those were relaxed by a learned potential and then loosely by DFT, which in a few left the potential's cell as it was.", "The energies of the metals with a U, and of O₂, F₂ and Cl₂, each have a shift that is fitted to measured formation enthalpies.", "A label such as V1 counts that element's sites, in the structure's order.", "The formation energy is relative to V's fitted energy, O₂'s fitted energy and H₂ molecules.", "In our tests on oxides, the gap in r²SCAN with a U missed measured ones by 0.5 eV on average, and was about as often too wide as too narrow.", "r²SCAN+U can choose the wrong magnetic order, or give one to a crystal that really has none."], "caution": "Some of these results are doubtful; see the notes after them.", "structure": {"cell": {"a": 4.486, "b": 2.977, "c": 4.771, "beta": 93.34}, "sites": [["V", "1a", 0, 0, 0], ["V", "1b", 0.4653, 0.5, 0.5359], ["O", "1a", 0.2386, 0, 0.7129], ["O", "1a", 0.7104, 0, 0.3669], ["O", "1b", 0.183, 0.5, 0.2125], ["O", "1b", 0.7548, 0.5, 0.8573], ["H", "1a", 0.8955, 0, 0.4866]], "relaxed_in": "r²SCAN+U (U = 1 eV on V)", "before_relaxation": {"source": "a calculated one from the Materials Project", "space_group": "Pm", "cell": {"a": 4.57, "b": 3.019, "c": 4.836, "beta": 92.9}, "sites": [["V", "1a", 0, 0, 0], ["V", "1b", 0.4713, 0.5, 0.5302], ["O", "1a", 0.2363, 0, 0.7054], ["O", "1a", 0.7263, 0, 0.3625], ["O", "1b", 0.1929, 0.5, 0.2021], ["O", "1b", 0.7596, 0.5, 0.8547], ["H", "1a", 0.9065, 0, 0.4876]]}}, "values": {"formation_energy_eV_per_atom": -2.192, "energy_above_hull_meV_per_atom": 30, "band_gap_eV": 0.46, "gap_is_direct": true, "least_direct_gap_eV": 0.46, "density_g_per_cm3": 4.36, "volume_Å3_per_atom": 9.09, "magnetic_order": "ferromagnetic", "kind_of_order_is_decided_in_this_method": true, "net_moment_μB_per_formula_unit": 3.0, "dimensions_of_bonding": 3, "is_polar": true, "nearest_neighbours_Å": {"O–H": 0.98, "V–O": 1.79}, "neighbours": {"V1": "6 O (1 at 1.79, 4 at 1.95 and 1 at 2.24 Å) [VO₆ octahedron, uneven bonds, angles 79 to 100°]", "V2": "6 O at 1.94 to 2.04 Å [VO₆ octahedron, angles 86 to 95°]", "O1": "3 V (1 at 1.79 and 2 at 2.02 Å)", "O2": "1 H at 0.98 Å and 3 V (2 at 2.04 and 1 at 2.24 Å)", "O3 and O4": "3 V at 1.94 to 1.95 Å", "H": "1 O at 0.98 Å, facing 1 O at 1.83 Å (O–H···O 179°)"}, "shortest_distances_of_other_pairs_Å": {"V–V": 2.98}, "lowest_mixture_of_other_formulas": [{"formula": "V3O5(OH)", "space_group": "Cm", "share_of_atoms": 0.714, "formation_energy_eV_per_atom": -2.305, "structure_is_by_analogy": true}, {"formula": "VO(OH)", "space_group": "Pnma", "share_of_atoms": 0.286, "formation_energy_eV_per_atom": -2.012, "structure_is_from": "the Materials Project"}], "energy_above_that_mixture_meV_per_atom": 30}, "notes_on_the_results": {"notes": ["Through its 6 O, each V shares edges with 2 V, and corners with 8 V (V–O–V 128 to 131°).", "Another structure of this formula, one built by analogy in space group Pmc2_1, lies 27 meV per atom below the crystal. That structure has a formation energy of −2.219 eV per atom and 9.7 Å³ per atom, and is listed with 14 atoms in its primitive cell. On its own mesh of k-points, that structure's gap is 0.4 eV in r²SCAN+U (a full calculation may find another magnetic order, and a gap that differs by about 1 eV).", "The gap depends on the magnetic order: on the k-points of the final runs in r²SCAN+U, an order with opposed spins at +16.7 meV per V has a gap about 0.4 eV wider than the given order's.", "Occupations of the d shells' natural orbitals, out of 1 for each spin, with U = 1 eV on V: V1, majority 0.96, 0.35, 0.31 × 2, 0.30 and minority 0.27 × 2, 0.15 × 2, 0.09; V2, majority 0.95, 0.91, 0.29, 0.23, 0.16 and minority 0.23, 0.20, 0.10, 0.07, 0.06.", "The electrons with a U may settle in several states, and this is the lowest that a search found in this cell.", "The band gap is direct, at the zone-boundary point k = (0.5, 0.5, 0). Both edges of the gap belong to the majority spin. Here k is in the reciprocal axes of the conventional cell."]}, "run_times": {"relaxation_and_ground_state": ["The learned potential PET-OMat, first guess at the structure, which DFT may not use (7 atoms): 6 s on 4 vCPUs (AMD EPYC).", "r²SCAN+U single point, 20 runs: from 10 s (7 atoms, 90 k-points, spin-polarised, light settings) to 50 s (7 atoms, 630 k-points, spin-polarised) on 4 vCPUs (Intel Xeon), summing to 6.9 min.", "r²SCAN+U single point, 11 runs (spin-polarised): from 9 s (14 atoms, 147 k-points, light settings) to 72 s (14 atoms, 360 k-points) on 16 vCPUs (Intel Xeon), summing to 5.6 min.", "r²SCAN+U search for the lowest filling of the orbitals, 2 runs (7 atoms, 48 k-points, spin-polarised, light settings): 11 to 39 s each on 4 vCPUs (Intel Xeon).", "r²SCAN+U relaxation, 4 runs (spin-polarised): from 25 s (14 atoms, 150 k-points, 7 steps) to 47 s (28 atoms, 80 k-points, 7 steps) on 16 vCPUs (Intel Xeon), summing to 2.2 min.", "r²SCAN+U single point with band energies, 3 runs (7 atoms, 720 k-points, spin-polarised): from 14 s (bands at 32 k-points) to 19 s (bands at 15 k-points) on 16 vCPUs (Intel Xeon), summing to 50 s.", "Together these used 2.8 vCPU-hours."]}}